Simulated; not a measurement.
{"formula": "Fe2Pd8Bi", "space_group": "C2/m", "property": "Bader charges", "method": {"name": "r²SCAN, with Bader's analysis of the density", "program": "our DFT code", "known_error": "In our tests on over 100 crystals, our DFT code's and VASP's mean charges of an element differed by 0.01 e in the median, and by about 0.3 e at most, in perchlorates, where our DFT code's match a calculation with all the electrons."}, "notes": ["Sites are numbered by element in the order of the structure's list, and are given only where an element's atoms differ by 0.05 e or more.", "A Bader charge is not an oxidation state: in a salt it's usually smaller, and in an alloy it also counts how the atoms share the space.", "Our own script averages the atoms' charges, and gives any maximum of the density on a bond between two like atoms of a non-metal or metalloid to those atoms.", "Electrons between the atoms, as in an electride, count as an atom's unless the density has a maximum there.", "The values leave out spin–orbit coupling.", "The remaining notes are on the crystal's structure and ground state.", "r²SCAN puts the magnetic metals Cr, Fe and Co too low in energy beside many of their compounds, so one that has been made can seem unstable, most of all where that element is among its competing phases.", "r²SCAN can give a metal moments that are too large, or that the real one lacks, and can choose the wrong order."], "values": {"mean_charges_e": {"Fe": 0.82, "Pd": -0.28, "Bi": 0.61}, "charges_of_unlike_sites_e": {"Pd1": -0.29, "Pd2": -0.27, "Pd3": -0.35, "Pd4": -0.22}, "mean_basin_volumes_Å3": {"Fe": 10.7, "Pd": 16.2, "Bi": 18.8}}, "structure": {"cell": {"a": 13.991, "b": 4.032, "c": 6.29, "beta": 106.64}, "sites": [["Fe", "4i", 0.2786, 0, 0.347], ["Pd", "4i", 0.1027, 0, 0.4729], ["Pd", "4i", 0.1831, 0, 0.924], ["Pd", "4i", 0.3437, 0, 0.7735], ["Pd", "4i", 0.4543, 0, 0.274], ["Bi", "2a", 0, 0, 0]], "relaxed_in": "r²SCAN", "starting_structure": "a calculated one from the Alexandria database"}, "ground_state": {"method": "r²SCAN", "program": "our DFT code", "energy_above_hull_meV_per_atom": 20, "magnetic_order": "ferromagnetic"}, "run_times": {"this_property": ["Our DFT code, r²SCAN single point with Bader charges (11 atoms, 576 k-points, spin-polarised): 94 s on 16 vCPUs (Intel Xeon)."]}}